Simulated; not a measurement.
{"material": "amorphous As₃₄Ge₃₀Te₃₆", "family": "selector and phase-change alloys", "design": {"base": "Ge", "second": "Te", "second_percent": 36, "third": "As", "third_percent": 34, "fourth": null, "fourth_percent": 0}, "nominal_atomic_percent": {"As": 34.0, "Ge": 30.0, "Te": 36.0}, "method": "One cell of this glass, which learned potentials quenched from the melt and DFT then relaxed. One cell's values scatter about the glass's. The melts were cooled under a load, which was chosen to bring six trial glasses near their measured densities. So fast a quench leaves more disorder than a real glass has, and the composition may really crystallise or unmix. The cells were relaxed in r²SCAN+rVV10 at one k-point, without spin, first by VASP and then more tightly by our DFT code, which moved this cell's atoms by up to 0.10 Å. The density, the neighbours, the spectrum and HSE06's levels are our DFT code's, of the cells as it left them. The moduli, the formation energy and any dielectric constant are VASP's, of the cells as VASP had left them. A cell counts as relaxed if no force is over 0.15 eV/Å. A learned potential proposes how the ions follow a strain or a field, and directions in which it slides are pinned. That can leave one cell's modulus a fifth too high. The moduli are Voigt's averages, an upper bound. Neighbours are counted within 0.4 Å of the sum of their covalent radii but not across four-membered rings, and their means are over the atoms. The mean bond length averages each kind of bond's median. The formation energy is from the elements' crystals and molecules, whose runs had their own cutoff and k-meshes, with no correction. The electrons' responses are plain r²SCAN's. The spectrum is our DFT code's, of independent electrons on a 2×2×2 mesh, with the empty bands raised by HSE06's shift. Tauc's line is fitted where α is 100,000 to 400,000 per cm. The index is at 1550 nm, from that spectrum alone. The index leaves out the defects' absorption, below the Tauc gap or under 0.25 eV in r²SCAN. From that cut up to the foot of the range of Tauc's fit, or to 0.2 eV above the cut if that is higher, ε₂ is capped by a curve of Tauc's form, (1 − cut/E)², which is scaled to meet the spectrum there, so that ε₂ falls to zero with no step. That shape is a choice. The cut, and the share of ε₂ that the cap keeps, are the whole glass's. A nearly gapless cell's index can be a fifth from the others'. In plain r²SCAN this cell's gap is 0.50 eV at Γ, but 0.35 eV on the spectrum's mesh, so a gap at Γ overstates its band gap.", "check_against_measurements": {"summary": "Against measurements on chalcogenide films and glasses, this method's mean error, and its root-mean-square error in a change, were: density 3% low and 4% (32 cases, and 1 with no value); Young's modulus 14% low and 20% (32 cases); index 7% high and 11% (18 cases); dielectric constant κ 4% high and 24% (8 cases, and 2 with no value); Tauc gap 22% low and 29% (27 cases). Over amorphous materials of all sorts, they were 1% high and 2% for 50 bond lengths, and 1% high and 13% for 53 coordination numbers. Between like materials the Tauc gap did no better than predicting no change. There were too few cases to judge dielectric constant κ. No formation energy or thermal conductivity was compared. The check didn't have the cap on the spectrum, or our DFT code's relaxation, spectra and levels, so the errors with those are untested.", "properties": {"density": {"bar": "met", "least_change_taken_as_resolved": "10%"}, "Young's modulus": {"bar": "missed, with an error in a change of 20%, against a bar of 13% and 44% for predicting no change", "least_change_taken_as_resolved": "22%"}, "refractive index": {"bar": "missed, with an error in a change of 11%, against a bar of 3.5% and 22% for predicting no change", "least_change_taken_as_resolved": "13%"}, "mean bond length": {"bar": "missed, with an error in a change of 2.7% among films, against a bar of 2% and 22% for predicting no change", "least_change_taken_as_resolved": "4%"}, "mean coordination number": {"bar": "missed, with an error in a change of 13% (15% among films), against a bar of 10% and 69% for predicting no change", "least_change_taken_as_resolved": "17%"}}, "failed": {"Tauc gap, between like materials": "an error in a change of 29%, against a bar of 9% and 24% for predicting no change"}}, "atoms_in_the_cell": {"As": 34, "Ge": 30, "Te": 36}, "density_g_per_cm3": 5.364, "youngs_modulus_gpa": null, "mean_coordination": 2.94, "mean_bond_length_angstrom": 2.575, "formation_energy_ev_per_atom": 0.068, "refractive_index": 4.519, "tauc_gap_ev": 0.549, "bulk_modulus_gpa": null, "shear_modulus_gpa": null, "hse06_gap_between_levels_at_gamma_ev": 0.677, "failures": ["It gave no response to a field. As VASP had left it, its ε∞ was very uneven or far too large, as a level in the gap can make it, and is left out."], "structure_from_the_learned_potential": {"cubic_cell_side_angstrom": 14.237, "positions_angstrom": {"As": [[3.866, 11.451, 3.509], [12.903, 3.424, 12.201], [4.102, 8.585, 11.778], [11.114, 10.375, 0.329], [12.545, 7.1, 2.397], [0.16, 1.512, 1.283], [11.187, 13.441, 11.193], [3.343, 6.515, 10.605], [10.262, 3.833, 2.299], [1.575, 9.11, 13.312], [5.059, 1.85, 3.39], [7.805, 3.741, 1.767], [7.729, 12.214, 8.265], [11.58, 11.345, 9.848], [6.037, 12.249, 2.359], [12.932, 6.951, 14.119], [7.372, 12.787, 4.41], [6.184, 8.078, 8.052], [7.914, 0.203, 9.417], [9.856, 5.552, 6.307], [5.27, 3.197, 13.231], [6.509, 5.399, 12.892], [4.738, 9.85, 5.186], [6.301, 5.127, 5.491], [11.967, 9.586, 11.556], [10.882, 6.127, 12.977], [7.908, 4.236, 7.164], [8.007, 1.347, 1.032], [2.114, 4.486, 13.536], [1.547, 8.2, 1.46], [10.375, 0.535, 9.207], [3.024, 3.22, 3.102], [2.661, 11.16, 14.235], [4.026, 5.469, 2.924]], "Ge": [[5.734, 0.353, 1.538], [2.391, 2.495, 0.794], [13.968, 4.7, 14.068], [9.503, 12.277, 3.208], [9.779, 3.896, 13.603], [13.829, 0.733, 8.341], [2.73, 5.724, 6.92], [9.255, 10.62, 9.472], [2.198, 12.833, 6.221], [3.54, 9.73, 1.752], [3.859, 11.135, 7.109], [12.973, 13.55, 6.44], [3.839, 7.361, 8.379], [12.02, 9.542, 2.488], [10.374, 3.614, 4.818], [5.363, 5.183, 10.769], [2.974, 6.248, 0.781], [13.936, 10.645, 12.623], [13.529, 14.066, 10.65], [13.22, 13.19, 3.961], [2.458, 2.083, 5.887], [10.189, 6.298, 2.379], [6.961, 3.266, 4.008], [7.347, 1.874, 12.912], [4.902, 7.126, 13.695], [13.272, 3.17, 7.813], [5.958, 9.24, 10.25], [12.374, 9.204, 7.793], [10.75, 6.808, 10.061], [0.906, 9.478, 5.342]], "Te": [[1.188, 0.247, 3.354], [3.754, 0.377, 14.053], [11.177, 14.23, 2.682], [13.731, 3.859, 2.282], [5.328, 11.732, 9.328], [4.394, 3.748, 7.024], [9.696, 8.563, 7.878], [8.595, 1.722, 5.331], [4.576, 0.41, 5.51], [12.815, 12.367, 14.211], [11.459, 1.821, 13.605], [8.474, 6.888, 4.264], [7.384, 6.024, 9.211], [9.168, 7.399, 0.245], [4.664, 2.717, 10.704], [10.697, 10.374, 4.578], [1.055, 12.158, 10.974], [11.072, 4.317, 8.784], [2.359, 9.441, 8.472], [4.897, 11.592, 13.054], [12.768, 2.679, 5.298], [5.867, 8.542, 1.398], [10.473, 13.183, 7.013], [0.018, 11.401, 7.188], [8.815, 3.208, 11.166], [7.32, 10.244, 5.069], [2.016, 6.381, 4.472], [8.772, 11.342, 0.906], [13.178, 7.653, 5.792], [13.294, 7.84, 10.03], [0.025, 10.82, 3.007], [2.214, 0.495, 8.246], [7.48, 13.704, 11.897], [0.674, 1.782, 11.756], [0.921, 4.83, 8.602], [8.14, 9.612, 11.597]]}}, "structure_relaxed_by_dft": {"cubic_cell_side_angstrom": 14.236, "positions_angstrom": {"As": [[3.922, 11.448, 3.503], [13.031, 3.412, 12.167], [4.095, 8.54, 11.818], [11.165, 10.436, 0.27], [12.459, 7.048, 2.38], [0.156, 1.462, 1.395], [11.182, 13.361, 11.291], [3.294, 6.542, 10.595], [10.106, 3.815, 2.137], [1.605, 9.073, 13.335], [5.05, 1.782, 3.44], [7.633, 3.749, 1.794], [7.758, 12.224, 8.262], [11.644, 11.329, 9.881], [6.072, 12.19, 2.376], [13.0, 6.955, 14.154], [7.383, 12.808, 4.401], [6.13, 8.128, 8.04], [7.909, 0.155, 9.484], [9.844, 5.683, 6.143], [5.176, 3.126, 13.163], [6.517, 5.296, 12.835], [4.751, 9.86, 5.245], [6.232, 5.104, 5.483], [11.986, 9.549, 11.599], [11.016, 6.12, 12.872], [7.98, 4.36, 7.127], [7.941, 1.361, 1.024], [2.155, 4.437, 13.643], [1.629, 8.144, 1.479], [10.364, 0.492, 9.302], [3.065, 3.213, 3.15], [2.657, 11.146, 0.009], [4.092, 5.446, 2.982]], "Ge": [[5.69, 0.289, 1.55], [2.391, 2.438, 0.875], [14.005, 4.683, 14.12], [9.547, 12.374, 3.187], [9.87, 3.917, 13.562], [13.745, 0.774, 8.419], [2.716, 5.784, 6.878], [9.298, 10.613, 9.456], [2.134, 12.825, 6.133], [3.598, 9.706, 1.738], [3.805, 11.177, 7.136], [12.88, 13.9, 6.307], [3.785, 7.43, 8.364], [12.036, 9.504, 2.436], [10.366, 3.657, 4.718], [5.311, 5.186, 10.731], [3.073, 6.204, 0.803], [13.977, 10.618, 12.624], [13.531, 14.024, 10.711], [13.068, 12.942, 3.966], [2.432, 2.017, 5.887], [10.096, 6.299, 2.22], [6.942, 3.216, 4.058], [7.278, 1.839, 12.901], [4.975, 7.052, 13.689], [13.258, 3.27, 7.97], [5.912, 9.29, 10.241], [12.437, 9.204, 7.849], [10.73, 6.854, 10.081], [0.912, 9.532, 5.307]], "Te": [[1.114, 0.181, 3.513], [3.701, 0.318, 14.06], [11.155, 0.124, 2.684], [13.589, 3.788, 2.299], [5.341, 11.774, 9.307], [4.388, 3.801, 7.056], [9.721, 8.6, 7.812], [8.61, 1.77, 5.433], [4.647, 0.446, 5.624], [12.913, 12.383, 14.235], [11.533, 1.836, 13.545], [8.419, 6.901, 4.134], [7.33, 6.095, 9.201], [9.207, 7.393, 0.017], [4.605, 2.704, 10.613], [10.754, 10.438, 4.528], [1.071, 12.11, 10.928], [10.997, 4.412, 8.795], [2.34, 9.531, 8.579], [4.856, 11.677, 13.028], [12.726, 2.651, 5.454], [5.941, 8.595, 1.317], [10.453, 13.217, 7.086], [14.121, 11.538, 6.994], [8.757, 3.156, 11.172], [7.311, 10.287, 5.134], [2.011, 6.397, 4.405], [8.844, 11.397, 0.874], [13.287, 7.65, 5.859], [13.314, 7.739, 10.107], [0.149, 10.55, 2.862], [2.149, 0.442, 8.204], [7.57, 13.646, 11.965], [0.757, 1.675, 11.844], [1.023, 4.882, 8.665], [8.118, 9.591, 11.553]]}}, "structure_as_vasp_had_left_it": {"cubic_cell_side_angstrom": 14.247, "positions_angstrom": {"As": [[3.932, 11.45, 3.512], [13.023, 3.426, 12.158], [4.081, 8.536, 11.811], [11.176, 10.441, 0.271], [12.466, 7.049, 2.384], [0.15, 1.463, 1.362], [11.207, 13.383, 11.293], [3.28, 6.537, 10.588], [10.111, 3.81, 2.134], [1.611, 9.085, 13.353], [5.034, 1.785, 3.454], [7.631, 3.74, 1.792], [7.767, 12.238, 8.266], [11.648, 11.336, 9.888], [6.078, 12.203, 2.377], [13.012, 6.967, 14.166], [7.391, 12.818, 4.407], [6.135, 8.132, 8.043], [7.929, 0.165, 9.487], [9.866, 5.677, 6.173], [5.182, 3.124, 13.183], [6.514, 5.304, 12.846], [4.769, 9.846, 5.241], [6.25, 5.126, 5.465], [11.996, 9.561, 11.611], [11.028, 6.138, 12.873], [7.986, 4.363, 7.13], [7.943, 1.348, 1.035], [2.142, 4.44, 13.648], [1.631, 8.165, 1.49], [10.39, 0.5, 9.294], [3.04, 3.223, 3.177], [2.656, 11.167, 0.012], [4.082, 5.456, 2.988]], "Ge": [[5.685, 0.292, 1.56], [2.393, 2.446, 0.883], [14.0, 4.684, 14.128], [9.555, 12.374, 3.19], [9.88, 3.93, 13.57], [13.822, 0.756, 8.396], [2.695, 5.797, 6.869], [9.296, 10.622, 9.467], [2.17, 12.845, 6.131], [3.609, 9.722, 1.734], [3.823, 11.175, 7.127], [12.914, 13.816, 6.317], [3.786, 7.433, 8.359], [12.037, 9.505, 2.443], [10.38, 3.651, 4.728], [5.307, 5.188, 10.739], [3.062, 6.208, 0.801], [13.99, 10.627, 12.64], [13.557, 14.025, 10.692], [13.112, 12.986, 3.937], [2.479, 2.022, 5.982], [10.096, 6.298, 2.222], [6.941, 3.215, 4.06], [7.292, 1.84, 12.916], [4.963, 7.059, 13.692], [13.219, 3.252, 7.998], [5.905, 9.305, 10.242], [12.429, 9.225, 7.845], [10.699, 6.922, 10.103], [0.923, 9.51, 5.333]], "Te": [[1.119, 0.197, 3.483], [3.707, 0.321, 14.064], [11.179, 0.113, 2.679], [13.584, 3.78, 2.298], [5.342, 11.8, 9.305], [4.398, 3.831, 7.074], [9.707, 8.604, 7.817], [8.608, 1.769, 5.444], [4.682, 0.442, 5.652], [12.924, 12.393, 0.004], [11.536, 1.833, 13.536], [8.416, 6.905, 4.134], [7.334, 6.098, 9.212], [9.212, 7.401, 0.015], [4.609, 2.698, 10.63], [10.754, 10.439, 4.539], [1.103, 12.132, 10.981], [10.946, 4.48, 8.799], [2.374, 9.556, 8.625], [4.852, 11.708, 13.025], [12.725, 2.622, 5.468], [5.949, 8.606, 1.3], [10.459, 13.205, 7.084], [14.175, 11.521, 7.048], [8.761, 3.165, 11.174], [7.331, 10.288, 5.13], [1.994, 6.415, 4.389], [8.849, 11.402, 0.874], [13.285, 7.644, 5.872], [13.319, 7.759, 10.099], [0.138, 10.572, 2.902], [2.227, 0.4, 8.26], [7.589, 13.656, 11.97], [0.751, 1.703, 11.809], [1.005, 4.863, 8.637], [8.113, 9.595, 11.565]]}}, "notes_on_the_results": {"why_null": "Values of youngs_modulus_gpa, bulk_modulus_gpa and shear_modulus_gpa that aren't known to be sound are left out."}, "run_times": ["melt and quench on a learned NEP in LAMMPS, and an anneal on PET-MAD-S 1.6, 6 runs (100 atoms): 969 to 1,066 s each on 4 vCPUs (AMD EPYC, Intel Xeon).", "r²SCAN+rVV10 relaxation in our DFT code, 6 runs (100 atoms): 69 to 166 s each on 8 vCPUs (AMD EPYC, Intel Xeon).", "r²SCAN optical spectrum and HSE06 levels in our DFT code, 6 runs (100 atoms): 125 to 396 s each on 16 vCPUs (AMD EPYC, Intel Xeon)."]}